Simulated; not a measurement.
{"formula": "GeTeSe", "space_group": "P1", "property": "dielectric response", "method": {"name": "r²SCAN perturbation theory for the field, and r²SCAN+rVV10 finite displacements for the vibrations, at 0 K", "program": "our DFT code", "known_error": "In our tests against measurements, in r²SCAN, electronic permittivities of main-group and closed-shell compounds were typically 4% too high (65 crystals), and static ones under 20 were 4% off (85, mostly measured at room temperature)."}, "notes": ["In our tests on crystals that have gaps under 1.5 eV and no Pb or Bi, the electronic permittivity was up to 40% off.", "The indices and the reflectance, at normal incidence, hold well below the gap and above the vibrations, and the polarisability is by Clausius and Mossotti's relation. A single permittivity is a mean over directions, and the single index and the reflectance follow from the mean electronic permittivity. The principal indices are listed lowest first, and the birefringence is their spread.", "Tensors have x along a and y in the plane of a and b, and a Born tensor is that of the atom at its site's listed position, with a row for each direction of the field. An element's sites are numbered in the structure's order.", "The listed frequencies are harmonic, at Γ and transverse, with each degenerate set given once. Stability away from Γ wasn't calculated.", "The static permittivity is for a cell that keeps its shape, so it leaves out any part from a piezoelectric strain.", "The values leave out spin–orbit coupling."], "caution": "Some of these results are doubtful; see the notes after them.", "values": {"static_permittivity": 13.4, "electronic_permittivity": 10.2, "ionic_permittivity": 3.2, "refractive_index": 3.2, "principal_refractive_indices": [2.93, 3.181, 3.465], "birefringence": 0.535, "reflectance_below_the_gap": 0.274, "electronic_polarisability_Å3_per_formula_unit": 16.7, "static_permittivity_tensor": [[15.2, 1.1, 0.26], [1.1, 15.6, 0.6], [0.26, 0.6, 9.51]], "electronic_permittivity_tensor": [[12.0, 0.2, 0.14], [0.2, 9.99, 0.47], [0.14, 0.47, 8.75]], "born_charges_e": [{"site": "Ge1", "mean": 2.5, "tensor": [[2.75, -0.1, 0.1], [-0.24, 2.62, 1.12], [-0.24, -0.79, 2.13]]}, {"site": "Ge2", "mean": 2.49, "tensor": [[3.26, 0.37, 0.46], [0.52, 2.58, -0.89], [0.13, 0.4, 1.62]]}, {"site": "Te1", "mean": -0.8, "tensor": [[-0.46, -0.1, -0.16], [0.27, -0.6, -1.0], [0.27, -0.66, -1.35]]}, {"site": "Te2", "mean": -1.43, "tensor": [[-2.44, 0.02, -0.12], [0.19, -0.97, -0.33], [-0.02, 0.24, -0.87]]}, {"site": "Se1", "mean": -1.28, "tensor": [[-0.44, 0.07, -0.18], [0.04, -2.13, 0.54], [-0.03, 0.64, -1.27]]}, {"site": "Se2", "mean": -1.48, "tensor": [[-2.68, -0.27, -0.1], [-0.77, -1.5, 0.57], [-0.11, 0.16, -0.26]]}], "infrared_active_frequencies_cm-1": [38, 39, 47, 55, 64, 94, 109, 152, 176, 202, 210, 241, 253, 265, 293], "permittivity_that_each_adds": [0.02, 0.93, 0.15, 0.16, 0.06, 0.3, 0.13, 0.01, 0.05, 0.57, 0.26, 0.23, 0.11, 0.16, 0.06], "other_optical_frequencies_cm-1": [], "highest_polar_longitudinal_frequency_cm-1": 296}, "structure": {"cell": {"a": 3.849, "b": 6.477, "c": 7.692, "alpha": 97.2, "beta": 102.47, "gamma": 90.5}, "sites": [["Ge", "1a", 0, 0, 0], ["Ge", "1a", 0.1528, 0.5751, 0.292], ["Te", "1a", 0.0392, 0.1877, 0.3216], ["Te", "1a", 0.4128, 0.1046, 0.8005], ["Se", "1a", 0.02, 0.6314, 0.9882], ["Se", "1a", 0.7349, 0.7234, 0.4626]], "relaxed_in": "r²SCAN+rVV10", "starting_structure": "a calculated one from the Alexandria database"}, "ground_state": {"method": "r²SCAN+rVV10", "program": "our DFT code", "energy_above_hull_meV_per_atom": 72, "magnetic_order": "none"}, "repeats": [{"of": "the dielectric response", "report": ["The electronic permittivity wasn't repeated. In r²SCAN+rVV10 the least direct gap is only 0.61 eV, and under 1 eV VASP's response needs more k-points than we give it time for. The repeat of the ions' part gave nothing.", "The Born charges weren't repeated either, so only the lowest and highest transverse frequencies count as repeated.", "VASP calculated the vibrations at Γ from displacements in r²SCAN+rVV10, for the crystal as our DFT code relaxed it.", "Optical vibrations at Γ in cm⁻¹, each with the element that has the largest share of its kinetic energy: 37 (72% Se), 39 (44% Te), 47 (52% Te), 55 (45% Te), 64 (53% Te), 94 (48% Se), 108 (55% Te), 153 (63% Te), 177 (66% Se), 204 (63% Ge), 211 (52% Ge), 242 (61% Ge), 254 (63% Ge), 266 (70% Ge), 294 (65% Ge). In a polar crystal these are the transverse frequencies."], "run_times": {"this_calculation": ["Our DFT code, r²SCAN+rVV10 finite-difference Γ-point phonons with their ground state (6 atoms, 840 k-points): 16 min on 16 vCPUs (Intel Xeon)."]}}], "notes_on_the_results": {"notes": ["Light that passes straight through the layers has indices of 3.153 and 3.463, which differ by 0.310. The least direct gap is only 0.61 eV in r²SCAN+rVV10, whose gaps are usually too narrow, so the electronic permittivity and the figures that grow with it may be too large. In our tests r²SCAN's ε∞ was 7% above measurement in GaAs, but 29% in Cu₂O, whose band edge has d states.", "For a field straight across the layers the static permittivity is 9.51. Of the 3.20 that the ions add to the mean permittivity, 0.93 comes from the vibration at 39 cm⁻¹ (kinetic energy 42% Te, 38% Se and 20% Ge), 0.57 from that at 202 cm⁻¹ (63% Ge and 32% Te) and 0.30 from that at 94 cm⁻¹ (48% Se, 30% Ge and 22% Te). The polar vibrations' mean frequency, weighted by what each adds and taken over inverse squares, is 62 cm⁻¹.", "The lowest optical vibration's kinetic energy is 69% Se and 30% Te, and the highest one's 65% Ge and 34% Se.", "The remaining notes are on the crystal's structure and ground state.", "In r²SCAN+rVV10, a gap as narrow as this crystal's is often half the real one, or less."]}, "run_times": {"this_property": ["Our DFT code, r²SCAN+rVV10 finite-difference Γ-point phonons with their ground state (6 atoms, 224 k-points): 4.8 min on 16 vCPUs (Intel Xeon).", "Our DFT code, r²SCAN DFPT permittivity and Born charges with their ground state (6 atoms, 224 k-points, further k-points of its own for the field's response): 3.2 min on 16 vCPUs (Intel Xeon).", "Together these used 2.2 vCPU-hours."]}}